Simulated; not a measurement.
{"formula": "YPd2Au4", "space_group": "I4/mmm", "property": "electric field gradients and quadrupole couplings", "method": {"name": "r²SCAN", "program": "our DFT code", "known_error": "These runs use's own PAW data, which differ from the ground state's."}, "notes": ["The gradients are for atoms at rest. Vzz is the tensor's principal value of largest size. A coupling is the size of eQVzz/h, for the isotope's tabulated quadrupole moment Q (Stone, IAEA, INDC(NDS)-0833, 2021).", "Spin–orbit coupling is left out, which can move the gradients at and beside Au. In our tests it moved some heavy elements' by next to nothing, and Bi's in Bi₂Se₃ by over half."], "caution": "Some of these results are doubtful; see the notes after them.", "values": {"sites": {"Y": {"Vzz_1e21_V_per_m2": 2.73, "asymmetry": 0.0}, "Pd": {"Vzz_1e21_V_per_m2": -3.1, "asymmetry": 0.0, "isotope": "105Pd", "quadrupole_coupling_size_MHz": 49.5, "highest_NQR_line_MHz": 14.8}, "Au": {"Vzz_1e21_V_per_m2": 20.3, "asymmetry": 0.76, "Vzz_axis": "at right angles to c (towards a neighbouring Y)", "isotope": "197Au", "quadrupole_coupling_size_MHz": 268, "highest_NQR_line_MHz": 146}}}, "structure": {"cell": {"a": 6.937, "c": 5.357}, "sites": [["Y", "2a", 0, 0, 0], ["Pd", "4d", 0, 0.5, 0.25], ["Au", "8h", 0.3006, 0.3006, 0]], "relaxed_in": "r²SCAN", "starting_structure": "a calculated one from the Alexandria database"}, "ground_state": {"method": "r²SCAN", "program": "our DFT code", "energy_above_hull_meV_per_atom": 38, "magnetic_order": "none"}, "notes_on_the_results": {"notes": ["By Löwdin's projections in our DFT code, Au's d orbitals hold 9.70 electrons, and dxy + dx²−y² − (dxz + dyz)/2 − dz² is +0.02, with z along the axis of Vzz. These counts move charge from anions to cations, so they compare only between sites with like neighbours, and to about 0.03 electron. A positive imbalance makes Vzz more positive, but uneven p orbitals, which aren't counted, often outweigh it.", "The gradient at Pd is what is left of large parts that cancel. In our repeats of gradients over 0.3 × 10²¹ V/m² that passed our other checks, our DFT code's and VASP's sizes differed by over a quarter at 3 of 36 sites of Pd.", "The gradient at Au is less sure than the known error says. Those of linear gold(I) were 11 to 38% too small, and those of square-planar gold(III) up to 1.9 mm/s off, most of all where the measured one is near zero.", "At Y and Pd, a coarser mesh of k-points may change the gradient by up to a quarter, or by 0.04 × 10²¹ V/m² where it is small."]}, "run_times": {"this_property": ["Our DFT code, r²SCAN single point with electric field gradients (7 atoms, 15×15×15 k-mesh): 94 s on 4 vCPUs (Intel Xeon).", "Our DFT code, r²SCAN single point with electric field gradients on a coarser k-mesh as a check (7 atoms, 1,536 k-points): 26 s on 4 vCPUs (Intel Xeon).", "Our DFT code, r²SCAN single point (7 atoms, 9×9×9 k-mesh): 18 s on 4 vCPUs (AMD EPYC).", "Together these used 9.2 vCPU-minutes."]}}